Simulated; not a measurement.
{"formula": "RbGeSbO5", "space_group": "Pna2_1", "property": "relaxed structure and formation energy", "method": {"name": "r²SCAN", "program": "dft", "known_error": "On oxides and halides in our tests, it missed measured formation enthalpies by 0.07 eV per atom and volumes by 1% on average. Its competing phases and elements may have used any of our builds. Put on one zero, their energies agreed within 0.13 meV per atom in nine of ten, but about one magnetic run in fifty ended in another state."}, "notes": ["The values with spin–orbit coupling rest on a further run, with no atom moved. All the others leave it out.", "The hull is built from a list of measured and predicted phases of these elements, in the same method. Most of those were relaxed by a learned potential and then loosely by DFT, which in a few left the potential's cell as it was.", "A label such as Rb1 counts that element's sites, in the structure's order.", "Our list of phases has no other structure of this formula, so none was compared.", "The gap in r²SCAN is typically 20 to 30% too narrow, by our tests."], "values": {"formation_energy_eV_per_atom": -1.834, "energy_above_hull_meV_per_atom": 0, "cohesive_energy_eV_per_atom": 4.51, "band_gap_eV": 3.2, "gap_is_direct": true, "least_direct_gap_eV": 3.2, "density_g_per_cm3": 4.89, "volume_Å3_per_atom": 15.27, "magnetic_order": "none", "formation_energy_with_spin_orbit_eV_per_atom": -1.829, "band_gap_with_spin_orbit_eV": 3.21, "least_direct_gap_with_spin_orbit_eV": 3.21, "dimensions_of_bonding": 3, "is_polar": true, "nearest_neighbours_Å": {"Ge–O": 1.74, "Sb–O": 1.96, "Rb–O": 2.76}, "neighbours": {"Rb1": "9 O at 2.77 to 3.24 Å [1 more O at 3.84 Å]", "Rb2": "8 O at 2.76 to 3.34 Å [1 more O at 3.51 Å]", "Ge1 and Ge2": "4 O at 1.74 to 1.76 Å [GeO₄ tetrahedron, angles 100 to 114°]", "Sb1 and Sb2": "6 O at 1.96 to 2.03 Å [SbO₆ octahedron, angles 82 to 95°]", "O1 and O5": "1 Ge at 1.75 Å, 1 Sb at 1.96 to 2.03 Å (Ge–O–Sb 131 to 135°) and 2 Rb at 2.78 to 3.08 Å", "O2, O6 and O10": "1 Ge at 1.74 to 1.76 Å, 1 Sb at 1.96 to 2.02 Å (Ge–O–Sb 127 to 130°) and 2 Rb (1 at 2.76 to 2.79 and 1 at 3.12 to 3.24 Å)", "O3 and O4": "1 Ge at 1.75 Å, 1 Sb at 2.01 Å (Ge–O–Sb 126 to 133°) and 1 Rb at 3.02 to 3.34 Å", "O7": "2 Sb at 1.96 and 1.99 Å (135° apart) and 2 Rb at 2.92 and 3.22 Å", "O8": "2 Sb at 1.96 and 1.97 Å (135° apart) and 2 Rb at 2.81 and 3.30 Å", "O9": "1 Ge at 1.76 Å, 1 Sb at 1.96 Å (Ge–O–Sb 125°) and 1 Rb at 2.96 Å"}, "shortest_distances_of_other_pairs_Å": {"Ge–Sb": 3.3, "Rb–Ge": 3.52, "Sb–Sb": 3.64, "Rb–Sb": 3.74, "Rb–Rb": 3.86}, "lowest_mixture_of_other_formulas": [{"formula": "Rb2Sb4O11", "space_group": "C2/m", "share_of_atoms": 0.531, "formation_energy_eV_per_atom": -1.681, "structure_is_from": "the Materials Project"}, {"formula": "Rb2Ge4O9", "space_group": "P-3c1", "share_of_atoms": 0.469, "formation_energy_eV_per_atom": -1.915, "structure_is_from": "the Materials Project"}], "energy_above_that_mixture_meV_per_atom": -44}, "measured": ["Measured at an unlisted temperature: a = 13.382 Å, b = 6.708 Å and c = 10.746 Å (Zhurnal Neorganicheskoi Khimii 37, 998, 1992; COD 1535099). The relaxed volume is 1.3% larger. In the measured cell, the relaxed fractional coordinates put every atom within 0.18 Å of its measured place.", "Measured: volume 15.07 Å³/atom (diffraction)."], "structure": {"cell": {"a": 13.428, "b": 6.727, "c": 10.818}, "sites": [["Rb", "4a", 0.1102, 0.1962, 0], ["Rb", "4a", 0.1139, 0.7774, 0.2443], ["Ge", "4a", 0.0006, 0.3198, 0.3159], ["Ge", "4a", 0.1807, 0.0087, 0.5648], ["Sb", "4a", 0.119, 0.5053, 0.5638], ["Sb", "4a", 0.2465, 0.7556, 0.817], ["O", "4a", 0.0084, 0.5394, 0.6803], ["O", "4a", 0.014, 0.4918, 0.4351], ["O", "4a", 0.103, 0.8346, 0.8353], ["O", "4a", 0.1045, 0.213, 0.5971], ["O", "4a", 0.1095, 0.8001, 0.5258], ["O", "4a", 0.109, 0.1772, 0.2994], ["O", "4a", 0.2211, 0.5475, 0.6907], ["O", "4a", 0.2224, 0.4662, 0.4381], ["O", "4a", 0.233, 0.5513, 0.945], ["O", "4a", 0.2372, 0.4567, 0.1869]], "relaxed_in": "r²SCAN", "before_relaxation": {"source": "a measured one from the Crystallography Open Database", "space_group": "Pna2_1", "cell": {"a": 13.382, "b": 6.708, "c": 10.746}, "sites": [["Rb", "4a", 0.1105, 0.2, 0], ["Rb", "4a", 0.1129, 0.7809, 0.2408], ["Ge", "4a", 0.0014, 0.3182, 0.3267], ["Ge", "4a", 0.1804, 0.0085, 0.5769], ["Sb", "4a", 0.1189, 0.5055, 0.5771], ["Sb", "4a", 0.2461, 0.755, 0.8311], ["O", "4a", 0.0072, 0.5404, 0.696], ["O", "4a", 0.0148, 0.4914, 0.452], ["O", "4a", 0.1016, 0.8314, 0.853], ["O", "4a", 0.107, 0.2135, 0.6116], ["O", "4a", 0.1081, 0.7972, 0.5386], ["O", "4a", 0.112, 0.1733, 0.317], ["O", "4a", 0.2182, 0.545, 0.7075], ["O", "4a", 0.2272, 0.4654, 0.4555], ["O", "4a", 0.2344, 0.5548, 0.9609], ["O", "4a", 0.2357, 0.4578, 0.2011]]}}, "notes_on_the_results": {"notes": ["DFT reaches this structure both by itself and after a learned potential has taken the relaxation's first steps. No distortion of lower symmetry was looked for, except any that an order of spins or orbitals brings, so the crystal may be unstable against one.", "Through its 4 O, each Ge shares corners with 4 Sb. Through its 6 O, each Sb shares corners with 4 Ge and 2 Sb (Sb–O–Sb 135°). That count leaves out Rb.", "The formation energy is relative to bcc Rb, diamond Ge, rhombohedral Sb and O₂ molecules.", "The relaxed crystal is itself among the listed phases, one from the Materials Project, and the Materials Project or the COD lists a sample in its space group.", "No moments survive from a start with parallel spins.", "The band gap is direct, at Γ. The valence bands are as high at a point near k = (0.5, 0.5, 0.17), to within 0.01 eV. Here k is in the reciprocal axes of the conventional cell."]}, "run_times": {"relaxation_and_ground_state": ["The learned potential PET-MAD, first guess at the structure, which DFT may not use (64 atoms): 24 s on 4 vCPUs (AMD EPYC).", "r²SCAN single point, 4 runs (64 atoms): from 18 s (8 k-points) to 3.2 min (12 k-points, spin-polarised) on 4 vCPUs, summing to 7.3 min.", "r²SCAN relaxation, 2 runs (64 atoms, 12 k-points, 5 steps): 5 to 6 s each on one H100 GPU.", "r²SCAN single point with band energies (64 atoms, 12 k-points, bands at 40 k-points): 5 s on one H100 GPU.", "r²SCAN single point with band energies (64 atoms, 12 k-points, bands at 11 k-points): 85 s on 4 vCPUs (Intel Xeon 6975P-C).", "r²SCAN+SOC single point with band energies (64 atoms, 8 k-points, bands at 12 k-points): 2.1 min on 16 vCPUs (AMD EPYC).", "Together these used 71 vCPU-minutes and 16 s of an H100."]}}